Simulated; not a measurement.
{"material": "amorphous SiO₂/largely crystalline HfO₂ with an oxide layer of B, at 10.9×10¹⁴ cations/cm²", "family": "thinner and thicker dipole layers between amorphous silica and largely crystalline hafnia", "design": {"dopant": "B", "codopant": null, "share": 50, "cations": 12}, "added_cations_1e14_per_cm2": {"B": 10.88}, "method": "Learned potentials made this structure. NEP89 quenched the two films, and PET-MAD relaxed them, and then, with every mass set to 25 u, melted the middle of the stack at 5000 K, held it at 3200 K for 4.5 ps, cooled it to 1400 K in 9 ps and then to 100 K, and relaxed it. r²SCAN at 500 eV (PAW, Γ point, dipole correction) then relaxed it for up to 12 steps, towards 0.12 eV/Å. Atoms tagged 0 stayed where the potentials put them, and those tagged 2 moved as one body. The undoped stacks' and crystalline oxides' values were calculated beforehand in the DFT code, with the same PAW files. A threshold shift is the vacuum step of a blank, which is the same stack with a layer of HfO₂, less this stack's. The blank's layer has as many cations as this one. What HSE06 adds to the blank is taken from a blank with eight. No cell was tested for whether bonds still join the silica to the hafnia.", "check_against_measurements": "At this dose the method failed its check. With La, Al and Y, mean shifts from the blank were 0.37 V off, where predicting no shift gives 0.29, though the three came out in the measured order. From the stack with no layer, which wasn't the check's zero, they were 0.20 V off. The measured values were interpolated or scaled from other doses, and the other elements and quantities are unchecked at this one. No measured shift was compared for B.", "limits": "There is no silicon channel, gate metal or fixed charge, and the layer was put at the interface by hand. The potentials have no explicit long-range electrostatics. PET-MAD's energies favour large dipoles more than r²SCAN's do, so it probably exaggerates differences between layers. The slab's free faces can set its gap. The melt's height is fixed by an assumed volume for each oxide, which the added thickness mostly repeats.", "note": "This is one small glass. Its step scatters from glass to glass by 0.6 to 1.2 V, depending on the layer, so only the mean of many is a prediction. A state's shares are as the DFT code divides it among the atoms, and another division would give other shares.", "zero_of_the_shifts": "The blank only adds HfO₂ to HfO₂, which should shift nothing, yet its vacuum step lies 0.41 ± 0.05 V from that of the stack with no layer, for an unknown cause. So the zero of these shifts is unsure by about that much, and those from the blank were mostly more negative than the measured ones. This layer's mean shift is negative from the blank and positive from the stack with no layer, so the calculation doesn't show which way it moves a threshold.", "threshold_shift_of_all_cells_V": {"mean": -0.184, "standard_error": 0.105, "cells": 127, "mean_from_the_stack_with_no_layer": 0.22}, "r2SCAN": {"vacuum_step_hafnia_less_silica_eV": 1.459, "slab_gap_eV": 2.411, "highest_filled_state_shares": {"Si": 0.0, "O": 0.93, "Hf": 0.04, "B": 0.03}, "lowest_empty_state_shares": {"Si": 0.33, "O": 0.67, "Hf": 0.0, "B": 0.0}, "threshold_shift_V": -3.184, "largest_force_left_eV_per_angstrom": 0.156, "dopants": {"B": {"effective_coordination_number": 3.04, "oxygen_bond_angstrom": 1.374, "share_of_its_oxygens_on_Si": 0.33, "share_of_its_oxygens_on_Hf": 0.43}}, "Si_O_Si_bridges": 42, "oxygens_on_one_Si": 11, "O_O_bonds": 0}, "structure_from_the_learned_potentials": {"cell_angstrom": [10.5, 10.5, 30.0], "elements": "Si Si O O O O Si Si O Si Si Si O O Si O O O O O Si Si Si O Si Si O O Si Si O Si O O O O O Si Si O O O O O O O O O O O Si O Si O O O Si O O O Si O O O O O O O O Si Si O O O O O O O O Hf Hf O Hf Hf O O Hf O O Hf Hf O O O Hf O O O O O O O Hf O O Hf Hf Hf Hf O O Hf Hf O O O Hf Hf O O O O O O Hf O O Hf Hf O O O O Hf O O Hf O O O Hf O Hf O O O O O O B O B B O B O O B B O B O O B O B O B O O O B O B", "tags": "010100010111011111010101011000001110111100011011101101011010000110011010122222112222222112211212121211111112222112212221112122121212211111221111111111111111111111111111111111", "positions_angstrom": [[0.085, 1.847, 6.425], [0.863, 7.821, 9.245], [5.733, 1.923, 9.087], [2.969, 3.614, 12.585], [9.48, 2.924, 5.794], [9.494, 8.159, 6.365], [8.336, 3.964, 6.42], [10.401, 9.398, 11.525], [6.788, 7.422, 6.135], [1.792, 3.266, 13.701], [6.696, 2.632, 10.313], [3.532, 9.736, 13.174], [6.843, 3.628, 5.846], [3.777, 5.82, 11.337], [3.572, 6.814, 12.639], [2.219, 2.727, 15.141], [4.838, 6.614, 13.566], [9.2, 9.742, 10.497], [8.656, 5.58, 6.316], [6.881, 8.265, 13.627], [0.212, 9.227, 6.716], [10.481, 5.197, 10.287], [4.4, 2.756, 8.692], [9.266, 5.624, 11.261], [8.275, 7.118, 6.797], [6.83, 7.92, 9.32], [0.758, 8.241, 10.796], [4.267, 8.167, 5.353], [3.259, 9.254, 6.104], [3.869, 7.798, 8.472], [1.657, 8.867, 5.992], [5.261, 3.991, 6.107], [6.606, 6.091, 15.296], [7.125, 7.014, 10.635], [10.439, 6.726, 13.674], [4.216, 2.88, 5.482], [3.425, 8.395, 12.25], [6.044, 0.617, 12.362], [6.415, 6.711, 13.844], [3.669, 3.452, 9.994], [1.594, 2.156, 5.876], [10.28, 0.24, 6.229], [2.362, 7.375, 8.9], [5.188, 7.978, 9.428], [0.66, 0.31, 11.553], [8.092, 7.309, 8.417], [8.165, 1.678, 9.756], [4.474, 0.312, 12.391], [7.099, 4.202, 10.465], [3.715, 9.208, 7.674], [7.645, 5.617, 11.283], [7.209, 9.508, 8.895], [5.203, 6.975, 6.032], [7.141, 5.673, 12.794], [8.313, 3.641, 8.001], [6.749, 10.313, 11.158], [7.856, 10.411, 10.041], [0.012, 2.103, 8.026], [0.08, 6.369, 9.13], [4.516, 6.73, 7.472], [3.172, 1.799, 6.153], [5.078, 5.465, 5.407], [3.427, 1.845, 7.764], [1.461, 4.91, 10.844], [10.022, 3.675, 9.934], [3.462, 0.288, 5.596], [4.916, 3.97, 7.719], [6.762, 0.187, 13.711], [6.296, 2.152, 11.796], [9.313, 2.744, 8.894], [2.98, 4.408, 11.167], [0.502, 9.185, 8.334], [8.188, 1.012, 18.944], [4.385, 4.296, 22.834], [1.908, 2.541, 24.592], [4.717, 6.046, 24.645], [9.967, 2.539, 24.646], [1.909, 6.044, 24.592], [3.204, 3.021, 17.643], [7.116, 7.844, 20.362], [3.274, 9.543, 23.118], [7.157, 9.545, 24.59], [5.862, 7.792, 24.22], [0.611, 4.288, 24.221], [4.385, 0.794, 22.835], [1.857, 7.794, 22.633], [0.61, 7.79, 24.22], [0.545, 2.281, 20.474], [6.488, 5.935, 17.632], [0.613, 0.789, 24.221], [8.525, 9.542, 23.118], [2.79, 0.734, 18.745], [3.329, 6.321, 20.982], [9.637, 0.79, 22.833], [2.042, 1.606, 16.777], [7.108, 7.79, 22.633], [2.66, 8.213, 18.8], [1.908, 9.541, 24.592], [7.994, 9.509, 21.083], [7.159, 6.045, 24.593], [8.389, 7.548, 18.889], [3.021, 9.511, 21.032], [6.897, 4.259, 20.495], [0.683, 6.11, 20.604], [5.892, 2.553, 20.665], [1.674, 7.959, 20.426], [9.641, 5.865, 19.304], [3.274, 6.045, 23.119], [5.86, 0.792, 24.221], [4.716, 9.542, 24.645], [7.155, 2.541, 24.59], [1.738, 0.622, 20.541], [7.089, 0.098, 17.336], [9.968, 6.04, 24.643], [1.857, 4.292, 22.635], [2.785, 4.9, 18.924], [8.524, 2.539, 23.119], [8.525, 6.04, 23.118], [4.714, 2.546, 24.647], [4.963, 0.414, 20.174], [0.937, 2.086, 12.977], [6.535, 9.455, 18.965], [9.635, 4.288, 22.835], [8.348, 2.553, 21.01], [3.275, 2.545, 23.118], [7.107, 0.792, 22.634], [3.066, 2.627, 20.83], [5.86, 4.294, 24.222], [9.45, 2.588, 19.256], [7.105, 4.294, 22.635], [5.006, 7.831, 20.024], [1.857, 0.795, 22.634], [9.636, 7.791, 22.831], [4.236, 9.415, 18.928], [8.286, 4.242, 19.012], [8.289, 6.054, 20.958], [4.498, 2.177, 19.213], [8.319, 7.047, 16.544], [4.386, 7.794, 22.832], [9.967, 9.54, 24.645], [6.959, 0.698, 20.513], [5.542, 4.103, 18.789], [1.668, 4.201, 20.41], [5.725, 5.901, 20.837], [0.809, 4.554, 13.841], [9.321, 9.125, 17.202], [5.593, 1.31, 17.745], [0.264, 4.183, 18.963], [2.131, 0.019, 13.363], [1.006, 5.89, 13.682], [4.279, 5.098, 17.078], [1.272, 0.822, 12.663], [10.299, 8.047, 13.976], [10.33, 6.967, 17.836], [7.156, 6.403, 16.507], [9.918, 8.942, 12.982], [0.003, 8.455, 15.238], [3.353, 4.4, 17.832], [3.889, 9.678, 15.909], [8.443, 1.388, 16.436], [10.088, 9.411, 16.116], [10.487, 0.232, 15.893], [2.833, 0.016, 16.08], [5.458, 5.048, 17.778], [0.067, 1.904, 17.466], [9.116, 7.684, 17.571], [4.182, 9.312, 14.593], [6.875, 9.444, 14.376], [0.531, 9.606, 20.326], [7.034, 9.477, 15.683], [2.259, 6.392, 13.465], [9.733, 1.2, 16.582], [4.63, 9.262, 16.951], [4.603, 6.637, 20.6]]}, "structure_after_r2SCAN": {"cell_angstrom": [10.5, 10.5, 30.0], "elements": "Si Si O O O O Si Si O Si Si Si O O Si O O O O O Si Si Si O Si Si O O Si Si O Si O O O O O Si Si O O O O O O O O O O O Si O Si O O O Si O O O Si O O O O O O O O Si Si O O O O O O O O Hf Hf O Hf Hf O O Hf O O Hf Hf O O O Hf O O O O O O O Hf O O Hf Hf Hf Hf O O Hf Hf O O O Hf Hf O O O O O O Hf O O Hf Hf O O O O Hf O O Hf O O O Hf O Hf O O O O O O B O B B O B O O B B O B O O B O B O B O O O B O B", "tags": "010100010111011111010101011000001110111100011011101101011010000110011010122222112222222112211212121211111112222112212221112122121212211111221111111111111111111111111111111111", "positions_angstrom": [[0.085, 1.847, 6.425], [0.852, 7.813, 9.241], [5.733, 1.923, 9.087], [2.959, 3.531, 12.535], [9.48, 2.924, 5.794], [9.494, 8.159, 6.365], [8.336, 3.964, 6.42], [10.612, 9.471, 11.626], [6.788, 7.422, 6.135], [1.87, 3.248, 13.762], [6.684, 2.647, 10.331], [3.703, 9.652, 13.388], [6.843, 3.628, 5.846], [3.847, 5.797, 11.464], [3.733, 6.739, 12.83], [2.464, 2.92, 15.191], [5.09, 6.626, 13.632], [9.394, 10.089, 10.746], [8.656, 5.58, 6.316], [7.092, 8.377, 13.658], [0.212, 9.227, 6.716], [10.532, 5.202, 10.259], [4.4, 2.756, 8.692], [9.316, 5.645, 11.21], [8.275, 7.118, 6.797], [6.883, 7.949, 9.362], [0.689, 8.227, 10.773], [4.267, 8.167, 5.353], [3.259, 9.254, 6.104], [3.869, 7.798, 8.472], [1.657, 8.867, 5.992], [5.261, 3.991, 6.107], [7.009, 6.266, 15.349], [7.128, 7.004, 10.647], [10.741, 6.803, 13.705], [4.216, 2.88, 5.482], [3.44, 8.312, 12.479], [6.116, 0.622, 12.427], [6.664, 6.817, 13.909], [3.7, 3.492, 9.98], [1.594, 2.156, 5.876], [10.28, 0.24, 6.229], [2.362, 7.375, 8.9], [5.243, 8.05, 9.365], [1.159, 0.179, 11.665], [8.092, 7.309, 8.417], [8.17, 1.717, 9.767], [4.584, 0.2, 12.491], [7.118, 4.21, 10.494], [3.715, 9.208, 7.674], [7.701, 5.628, 11.307], [7.444, 9.499, 9.029], [5.203, 6.975, 6.032], [7.322, 5.739, 12.84], [8.313, 3.641, 8.001], [6.796, 10.321, 11.196], [7.985, 10.459, 10.184], [0.012, 2.103, 8.026], [0.1, 6.355, 9.071], [4.516, 6.73, 7.472], [3.172, 1.799, 6.153], [5.078, 5.465, 5.407], [3.427, 1.845, 7.764], [1.524, 4.964, 10.8], [10.068, 3.681, 9.901], [3.462, 0.288, 5.596], [4.916, 3.97, 7.719], [6.947, 0.292, 13.729], [6.276, 2.149, 11.795], [9.313, 2.744, 8.894], [3.018, 4.418, 11.194], [0.502, 9.185, 8.334], [8.88, 1.262, 18.942], [5.147, 4.532, 22.884], [2.671, 2.777, 24.642], [5.48, 6.282, 24.695], [10.73, 2.775, 24.696], [2.671, 6.28, 24.642], [3.896, 3.24, 17.619], [7.871, 8.066, 20.399], [4.037, 9.779, 23.168], [7.92, 9.781, 24.64], [6.625, 8.028, 24.27], [1.373, 4.524, 24.271], [5.147, 1.03, 22.885], [2.619, 8.03, 22.683], [1.372, 8.026, 24.27], [1.269, 2.491, 20.545], [7.153, 6.121, 17.679], [1.376, 1.025, 24.271], [9.288, 9.778, 23.168], [3.492, 0.933, 18.773], [4.083, 6.562, 21.034], [10.4, 1.027, 22.884], [2.729, 1.816, 16.86], [7.87, 8.026, 22.683], [3.37, 8.404, 18.874], [2.671, 9.777, 24.642], [8.746, 9.735, 21.103], [7.921, 6.281, 24.643], [9.049, 7.688, 18.856], [3.779, 9.758, 21.064], [7.63, 4.482, 20.551], [1.415, 6.355, 20.578], [6.631, 2.774, 20.694], [2.418, 8.178, 20.522], [10.357, 6.054, 19.298], [4.036, 6.282, 23.169], [6.622, 1.028, 24.271], [5.479, 9.778, 24.695], [7.917, 2.777, 24.64], [2.465, 0.843, 20.603], [7.789, 0.287, 17.357], [10.73, 6.276, 24.693], [2.62, 4.529, 22.685], [3.49, 5.069, 18.996], [9.286, 2.775, 23.17], [9.287, 6.276, 23.168], [5.477, 2.782, 24.697], [5.711, 0.645, 20.207], [1.053, 1.959, 13.179], [7.262, 9.653, 18.968], [10.397, 4.524, 22.885], [9.081, 2.768, 21.057], [4.037, 2.781, 23.168], [7.869, 1.028, 22.684], [3.801, 2.841, 20.854], [6.622, 4.53, 24.272], [10.176, 2.799, 19.318], [7.867, 4.53, 22.686], [5.76, 8.08, 20.118], [2.62, 1.031, 22.684], [10.398, 8.027, 22.881], [4.939, 9.617, 19.009], [8.996, 4.444, 19.05], [9.044, 6.288, 20.99], [5.228, 2.392, 19.25], [8.818, 7.277, 16.45], [5.148, 8.03, 22.882], [10.73, 9.776, 24.695], [7.702, 0.929, 20.56], [6.223, 4.313, 18.848], [2.377, 4.4, 20.484], [6.47, 6.123, 20.865], [0.839, 4.52, 13.794], [9.961, 9.223, 17.189], [6.309, 1.501, 17.769], [0.987, 4.372, 19.019], [2.358, 0.003, 13.671], [1.194, 5.838, 13.782], [4.948, 5.331, 17.146], [1.542, 0.737, 12.873], [10.681, 8.122, 14.041], [10.866, 6.981, 17.653], [7.679, 6.601, 16.501], [10.154, 8.999, 13.08], [0.64, 8.592, 15.205], [4.03, 4.607, 17.878], [4.52, 9.854, 15.97], [9.236, 1.38, 16.36], [10.808, 9.502, 16.175], [11.37, 0.284, 16.131], [3.851, 0.539, 15.995], [6.118, 5.252, 17.847], [0.733, 2.066, 17.561], [9.686, 7.776, 17.498], [4.467, 9.188, 14.726], [7.202, 9.563, 14.41], [1.274, 9.823, 20.386], [7.538, 9.663, 15.671], [2.527, 6.168, 13.726], [10.505, 1.268, 16.683], [5.198, 9.384, 17.015], [5.355, 6.877, 20.666]]}, "run_times": ["melt and quench of 2 cells with the learned potential PET-MAD, 64 runs (174 atoms): 2,327 to 4,877 s each on 4 vCPUs (AMD EPYC, Intel Xeon).", "r²SCAN relaxation, 128 runs (174 atoms): 106 to 581 s each on 16 vCPUs (AMD EPYC, Intel Xeon).", "HSE06 single point, 4 runs (174 atoms): 406 to 969 s each on 16 vCPUs (AMD EPYC, Intel Xeon)."]}